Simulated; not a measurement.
{"film": "amorphous CaMgSi₂O₆", "guest": "Al", "charge": "+3", "method": "Plane-wave PAW DFT in our DFT code, at Γ, in fixed periodic cells with one added atom of the guest. Many starts were proposed by a learned potential, and r²SCAN found every structure here, with a cutoff of 330 eV, coarse grids and a held total spin. Energies are single points at those structures, with a free spin and the program's search for lower electronic states, in r²SCAN, r²SCAN+rVV10 and PBEsol at 570 eV, and in HSE06 and DD-PBE0 at 510 eV. (The cutoffs are smooth, and the program's warnings quote their upper ends, 10% higher.) Another method may prefer another site, spin or path than r²SCAN's. DD-PBE0 is PBE0 with 1/ε∞ of exact exchange, here 0.38. A full shell with a wide gap was tested for a magnetic state only in r²SCAN. There is no spin–orbit coupling, and no thermal or zero-point term. A cell's highest filled and lowest empty Kohn–Sham levels are given where they lie at the guest, shifted for its images, which can put them outside the gap.", "cells": "The film is modelled by 6 periodic cells, with no surface, which were chosen from 8 for a low energy, a wide gap and few dangling bonds. First the learned potential PET-MAD-S 1.6 quenched them from the melt at a median rate of about 70 K/ps, with springs to keep hot anions from pairing. r²SCAN, in an earlier build of our DFT code, then aged each by keeping whichever of over 100 local disturbances lowered it, and r²SCAN+rVV10 relaxed it to zero stress. This record uses 2 of them.", "check_against_measurements": "This film and charge haven't been checked. In the method's main check, which it missed, singly charged ions' barriers in SiO₂ and As₂Se₃ were about a quarter too low. Six looser comparisons were from 56% too low to 31% too high, and four disputed or doubtful measurements were missed by factors of 2 to 9.", "known_errors": "Cells' barriers scatter by a median 21% of their mean. A missed chain leaves a barrier too high, and a missed site too low. Searched twice as hard from another seed, 11 barriers under 2.8 eV moved by a mean of 7% (37% at worst). Higher ones are usually too high: 11 moved by a mean of 12% (39% at worst), mostly downwards. The RPA, at r²SCAN's structures, differed from 113 full shells' barriers by a mean of 4%, and VASP's r²SCAN from 14 barriers by 1%. In cells four times as large, 9 barriers at charge +1 moved by a mean of 1.4%, and 3 other saddles weren't found again. Real films have rarer and deeper traps, and other defects, than a few small cells do.", "film_alone": {"atoms_in_a_cell": {"Ca": 11, "Mg": 11, "O": 66, "Si": 22}, "density_g_per_cm3": 2.88, "r²SCAN_permittivity_at_Γ_as_a_median_of_three_cells": {"static": 7.91, "optical": 2.63}, "gap_at_Γ_eV": {"r²SCAN": 4.8, "r²SCAN+rVV10": 4.7, "PBEsol": 4.13, "HSE06": 5.9, "DD-PBE0": 7.95}}, "definitions": "A cell's barrier is the highest top on the lowest chain of hops found that takes the guest from its lowest site to a site at least 10 Å away, and counts from the lowest site. The search, in r²SCAN, pulled the guest from the low sites in many directions, ran elastic bands between some of them, converged the saddles that mattered, and relaxed to both sides of each. The other methods were run only at the first site and r²SCAN's one or two highest tops, so they can miss their own highest. It's that atom's own barrier, with no field and no other defect. The charge is the whole cell's, and the barrier has no correction for its images. The film's strain energy is that of its atoms as they stand, with the guest taken away, over the untouched film. Its lasting change compares the last site with the first, each emptied and relaxed. Two of the film's atoms count as bonded up to 0.33 Å over their covalent radii's sum, unless both are Si, Ge, B or P and they share two or more N, O or C neighbours. A bond is listed as broken or made only if their distance also changes by over 0.5 Å, and a metal's contacts with metals, Si or Ge aren't listed.", "this_charge's_mean_energy_over_the_stablest_at_mid-gap_eV": {"r²SCAN": 0.0, "HSE06": 0.0}, "methods_spread_percent_of_r²SCAN's": 24, "methods_agree_on_the_cells'_order": true, "rates": {"about": "log₁₀ of the rate a second of such a move, from each method's mean barrier, with an assumed prefactor of 10¹³ a second, no field, and the film and the charge unchanged. An error of 0.2 eV is 1.5 powers of ten at 400 °C.", "100 °C": {"r²SCAN": -30.2, "r²SCAN+rVV10": -29.4, "PBEsol": -25.6, "HSE06": -32.8, "DD-PBE0": -36.2, "r²SCAN's_slowest_and_fastest_cells": [-31.1, -29.3]}, "400 °C": {"r²SCAN": -11.0, "r²SCAN+rVV10": -10.5, "PBEsol": -8.4, "HSE06": -12.4, "DD-PBE0": -14.3, "r²SCAN's_slowest_and_fastest_cells": [-11.4, -10.5]}}, "by_cell": {"cell 1": {"search": "20 paths that a learned potential proposed, 665 pulls (8 of them drawing together atoms of the film that had lost a bond) and 13 bands met 325 sites and 116 converged saddles, in 27,091 force calls, of which the last 7,412 gained little or nothing. It had gone on from a lower site that was found after it first ended.", "r²SCAN": {"lowest_site": {"film's_bonds_changed": {"broken": {"Ca–O": 5, "Mg–O": 10, "Si–O": 1}, "made": {"Ca–O": 2, "Mg–O": 7, "Si–O": 1}}, "neighbours_Å": "O 1.72, O 1.77, O 1.88, O 1.98, O 2.10", "guest's_Bader_charge_e": 2.59, "cell's_moment_μB": 0, "highest_filled_level": {"over_the_film's_valence_edge_eV": -0.57, "share_on_the_guest": 0.02}, "film's_strain_energy_eV": 9.44, "atoms_within_3.6_Å_of_the_guest_xyz": "O -0.56 -1.60 -0.29; O -0.66 1.20 -1.13; O -1.24 0.37 1.37; O 1.71 -0.45 -0.88; O 1.36 1.52 0.51; Si 2.54 0.89 -0.44; Si -2.18 1.26 -1.61; Mg -2.45 -1.78 -0.44; Si -1.41 1.67 2.36; O -3.09 -0.09 -1.48; Ca 0.60 3.23 -1.16; Mg 2.08 -1.36 -2.60"}, "highest_top": {"distance_from_the_lowest_site_Å": 9.5, "film's_bonds_changed_since_then": {"broken": {"Ca–O": 8, "Mg–O": 7, "Si–O": 1}, "made": {"Ca–O": 9, "Mg–O": 13, "Si–O": 1}}, "neighbours_Å": "O 1.77, O 1.78, O 1.82", "guest's_Bader_charge_e": 2.58, "cell's_moment_μB": 0, "film's_strain_energy_eV": 6.53, "atoms_within_3.6_Å_of_the_guest_xyz": "O -0.14 1.52 -0.89; O -1.30 -0.95 0.77; O 1.72 -0.51 0.32; O 0.50 -0.04 2.49; O 0.28 -1.00 -2.41; Si 1.68 -1.02 1.99; O -2.82 -0.27 -1.06; Si -2.94 -0.78 0.50; Si 0.28 3.16 -0.80; Si 3.26 0.45 0.22; Ca 1.38 1.19 -2.82; O 0.97 -2.46 2.09; Mg -0.88 -1.90 2.73; O 3.12 1.31 -1.13"}, "hops": [{"top_eV": 2.33, "top_is": "the highest point of a pull or a band, as no saddle converged", "neighbours_at_the_top_Å": "O 1.71, O 1.76, O 1.78, O 1.93", "next_site_eV": 0.24, "neighbours_there_Å": "O 1.74, O 1.77, O 1.82, O 1.83", "guest_moves_Å": 0.1, "film's_largest_move_Å": 0.8}, {"top_eV": 2.73, "neighbours_at_the_top_Å": "O 1.76, O 1.76, O 1.77, O 2.10, O 2.12", "next_site_eV": 0.36, "neighbours_there_Å": "O 1.70, O 1.79, O 1.84, O 1.87", "guest_moves_Å": 2.8, "film's_largest_move_Å": 3.1, "lesser_sites_passed": 6}, {"top_eV": 2.17, "neighbours_at_the_top_Å": "O 1.69, O 1.73, O 1.75", "next_site_eV": 0.45, "neighbours_there_Å": "O 1.77, O 1.78, O 1.80, O 1.81", "guest_moves_Å": 4.6, "film's_largest_move_Å": 4.9, "lesser_sites_passed": 7}, {"top_eV": 2.92, "neighbours_at_the_top_Å": "O 1.71, O 1.74, O 1.77", "next_site_eV": 0.18, "neighbours_there_Å": "O 1.82, O 1.90, O 1.98, O 1.99, O 2.02, O 2.02", "guest_moves_Å": 5.3, "film's_largest_move_Å": 3.8, "lesser_sites_passed": 6}, {"top_eV": 2.88, "neighbours_at_the_top_Å": "O 1.71, O 1.82, O 1.86, O 1.90, O 2.03", "next_site_eV": 0.21, "neighbours_there_Å": "O 1.80, O 1.91, O 1.91, O 1.96, O 2.02, O 2.11", "guest_moves_Å": 0.1, "film's_largest_move_Å": 3.6, "lesser_sites_passed": 7}, {"top_eV": 3.13, "neighbours_at_the_top_Å": "O 1.77, O 1.78, O 1.82", "next_site_eV": 2.69, "neighbours_there_Å": "O 1.77, O 1.79, O 1.80, O 1.92", "guest_moves_Å": 6.3, "film's_largest_move_Å": 5.8, "lesser_sites_passed": 14}], "film's_bonds_changed_at_the_end": {"broken": {"Ca–O": 10, "Mg–O": 8, "Si–O": 1}, "made": {"Ca–O": 10, "Mg–O": 11, "Si–O": 1}}, "lasting_change_in_the_film_eV": -0.46}}, "cell 2": {"search": "5 paths that a learned potential proposed, 922 pulls (240 of them drawing together atoms of the film that had lost a bond) and 31 bands met 635 sites and 94 converged saddles, in 52,034 force calls, of which the last 1,931 gained little or nothing. It had gone on from a lower site that was found after it first ended.", "r²SCAN": {"lowest_site": {"film's_bonds_changed": {"broken": {"Ca–O": 23, "Mg–O": 13, "Si–O": 5}, "made": {"Ca–O": 23, "Mg–O": 16, "Si–O": 4}}, "neighbours_Å": "O 1.71, O 1.74, O 1.77, O 1.81", "guest's_Bader_charge_e": 2.59, "cell's_moment_μB": 0, "film's_strain_energy_eV": 6.27, "atoms_within_3.6_Å_of_the_guest_xyz": "O 0.74 0.37 -1.50; O -1.01 1.24 0.68; O -0.99 -1.47 -0.06; O 1.11 -0.71 1.24; Si -0.37 2.65 1.19; Mg -1.31 -1.89 1.89; Mg 1.32 -2.69 0.46; Si -1.79 -2.18 -1.32; Si 2.18 0.77 -2.16; Si 2.07 -0.21 2.44; O 0.87 3.26 0.45; O -1.49 -1.47 -2.70; Ca -0.55 0.57 -3.47"}, "highest_top": {"distance_from_the_lowest_site_Å": 4.2, "film's_bonds_changed_since_then": {"broken": {"Ca–O": 6, "Mg–O": 4}, "made": {"Ca–O": 7, "Mg–O": 8}}, "neighbours_Å": "O 1.74, O 1.74, O 1.82, O 2.39, O 2.40, O 2.42", "guest's_Bader_charge_e": 2.59, "cell's_moment_μB": 0, "film's_strain_energy_eV": 7.81, "atoms_within_3.6_Å_of_the_guest_xyz": "O -1.13 -0.50 -1.22; O 0.39 0.25 1.68; O 1.13 0.71 -1.23; O -1.85 -1.14 0.99; O 1.18 -2.07 0.27; O -1.15 2.07 0.46; Si -2.49 -1.10 -0.57; Mg -1.45 1.20 2.27; Si 1.81 -0.07 2.40; Si 1.87 -0.22 -2.38; O 2.89 -0.47 1.17; Ca 0.10 2.92 -1.28; Mg -0.94 0.27 -3.13; Si 2.84 -1.64 0.05; O 0.67 -1.16 -3.01; O 2.85 -1.28 -1.56; Si 0.43 -3.47 0.83"}, "hops": [{"top_eV": 2.88, "neighbours_at_the_top_Å": "O 1.71, O 1.73, O 1.88, O 2.00, O 2.26", "next_site_eV": 1.32, "neighbours_there_Å": "O 1.70, O 1.75, O 1.78, O 1.81", "guest_moves_Å": 3.8, "film's_largest_move_Å": 1.3, "lesser_sites_passed": 3}, {"top_eV": 3.26, "neighbours_at_the_top_Å": "O 1.74, O 1.74, O 1.82, O 2.39, O 2.40, O 2.42", "next_site_eV": 2.46, "neighbours_there_Å": "O 1.75, O 1.76, O 1.78, O 1.80", "guest_moves_Å": 1.1, "film's_largest_move_Å": 1.8, "lesser_sites_passed": 2}, {"top_eV": 3.25, "neighbours_at_the_top_Å": "O 1.74, O 1.74, O 1.77, O 1.87", "next_site_eV": 0.73, "neighbours_there_Å": "O 1.78, O 1.80, O 1.83, O 1.85, O 2.08", "guest_moves_Å": 2.6, "film's_largest_move_Å": 3.0, "lesser_sites_passed": 5}, {"top_eV": 3.01, "neighbours_at_the_top_Å": "O 1.68, O 1.75, O 1.81, O 2.33", "next_site_eV": 0.46, "neighbours_there_Å": "O 1.72, O 1.79, O 1.80, O 1.82", "guest_moves_Å": 3.6, "film's_largest_move_Å": 3.3, "lesser_sites_passed": 5}, {"top_eV": 2.77, "neighbours_at_the_top_Å": "O 1.77, O 1.84, O 1.88, O 1.91", "next_site_eV": 1.08, "neighbours_there_Å": "O 1.74, O 1.77, O 1.80, O 1.80", "guest_moves_Å": 4.5, "film's_largest_move_Å": 1.6, "lesser_sites_passed": 4}, {"top_eV": 2.97, "neighbours_at_the_top_Å": "O 1.70, O 1.73, O 1.82, O 2.11, O 2.46", "next_site_eV": 2.19, "neighbours_there_Å": "O 1.72, O 1.77, O 1.80, O 1.81", "guest_moves_Å": 2.4, "film's_largest_move_Å": 2.0, "lesser_sites_passed": 1}], "film's_bonds_changed_at_the_end": {"broken": {"Ca–O": 4, "Mg–O": 1}, "made": {"Ca–O": 4, "Mg–O": 1}}, "lasting_change_in_the_film_eV": -0.91}}}, "doubts": ["Some of these results are doubtful; see the notes after them."], "notes_on_the_results": {"doubts": ["The search in cell 2 was still finding lower chains or sites near its end."]}, "run_times": ["further relaxations at one charge, in r²SCAN at the searches' cutoff, in our DFT code, 2 runs (111 atoms): 1,015 to 1,311 s each on 8 vCPUs (AMD EPYC).", "a stretch of the search for hops, in r²SCAN at the searches' cutoff, in our DFT code, 8 runs (111 atoms): 3 to 7,814 s each on 8 vCPUs (AMD EPYC, Intel Xeon).", "searches for saddles and their ends with a learned potential, and not DFT, 8 runs (111 atoms): 557 to 917 s each on one shared H100.", "saddles from proposed paths, in r²SCAN at the searches' cutoff, in our DFT code (111 atoms): 4,377 s on 8 vCPUs (AMD EPYC).", "a stretch of the search for hops, in r²SCAN at the searches' cutoff, in our DFT code, 2 runs (111 atoms): 3,338 to 3,974 s each on 16 vCPUs (AMD EPYC).", "bands that could complete a lower chain, in r²SCAN at the searches' cutoff, in our DFT code, 4 runs (111 atoms): 23 to 46 s each on one H100.", "relaxations of the film with the guest taken out, in r²SCAN at the searches' cutoff, in our DFT code, 4 runs (110 atoms): 441 to 578 s each on 4 vCPUs (AMD EPYC 9755).", "single points in r²SCAN, with the search for lower states, in our DFT code, 10 runs (110 to 111 atoms): 101 to 514 s each on 8 vCPUs (AMD EPYC 9755).", "a stretch of the search for hops, in r²SCAN at the searches' cutoff, in our DFT code, 5 runs (111 atoms): 374 to 3,047 s each on one H100.", "saddles from proposed paths, in r²SCAN at the searches' cutoff, in our DFT code, 2 runs (111 atoms): 104 to 197 s each on one H100.", "single points in r²SCAN, then r²SCAN+rVV10, then PBEsol, with the search for lower states, in our DFT code, 5 runs (111 atoms): 93 to 112 s each on 8 vCPUs (AMD EPYC 9755).", "single points in HSE06, then DD-PBE0, with the search for lower states, in our DFT code, 5 runs (111 atoms): 16 to 38 s each on one H100.", "single point with r²SCAN, then the RPA, in our DFT code, 2 runs (111 atoms): 39 to 44 s each on one H100."]}